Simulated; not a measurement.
{"series": "Fluorite oxides with 2 Fe on cation sites and 1 anion vacancy, in a cell of 32 formula units, stress-free", "what_changes": "the host", "about": "These values are gathered from the members' own records, and the series may have further members that aren't given here. A pair of members is compared in the methods that have both. The methods disagree on it if two put it in opposite orders, each by more than any stated margin, and it's otherwise too close to tell if one is within that margin. Signs are counted likewise. A percentage is null where the mean size is within the margin. Agreement between methods doesn't show that they're right.", "quantities": [{"quantity": "the monoclinic (P2₁/c) phase's energy over the polar phase's, in meV per formula unit", "methods_and_checks": ["DFT, from structures that the learned potential PET-MAD proposed. Each semilocal functional has its own relaxations, and any other method is a single point on those of r²SCAN+rVV10. The nearest checks against measurements follow, for r²SCAN+rVV10. The tetragonal phase's energy over the monoclinic's at 0 K, against the heats of that change in hot HfO2 and ZrO2: 28% too high on 2 values (mark 30%); the change is 98% off. This missed our marks. Whether the dopants with which one lab found a high remanent polarisation (Y, La, Sr, Ba, Nd, Sm and Er) favour polar over monoclinic HfO2, at 6.25%, more than those with a low one (Al, Ga, In, Mg, Co and Ni): 42 of 42 pairs go the right way. This met our marks. The order within either group wasn't tested. Which way HfO2's phases move with more Y, Sr, Ba, Mg or Ce, against experiment: 5 of 6 go the right way. This met our marks. The wrong one is Mg's."], "members": [{"member": "Hf0.5Zr0.5O2", "r²SCAN+rVV10": -41.4, "r²SCAN": -56.9, "PBEsol": -57.4, "LDA": -45.8, "HSE06": -68.4}, {"member": "HfO2", "r²SCAN+rVV10": -49.0, "r²SCAN": -65.3, "PBEsol": -63.4, "LDA": -53.0, "HSE06": -74.0}, {"member": "ZrO2", "r²SCAN+rVV10": -36.8, "r²SCAN": -52.9, "PBEsol": -54.1, "LDA": -40.4, "HSE06": -65.8}], "agreement": {"margin": 2.0, "all methods": {"on_each_member's_sign": {"agree": 3, "disagree": 0}, "on_each_pair's_order": {"agree": 3, "disagree": 0}}, "r²SCAN against r²SCAN+rVV10": {"on_each_member's_sign": {"agree": 3, "disagree": 0}, "on_each_pair's_order": {"agree": 3, "disagree": 0}, "mean_difference": -16.0, "mean_absolute_difference_as_percent_of_the_mean_size": 37.7, "mean_absolute_difference_in_changes_between_members_as_percent_of_their_mean_size": 6.6}, "PBEsol against r²SCAN+rVV10": {"on_each_member's_sign": {"agree": 3, "disagree": 0}, "on_each_pair's_order": {"agree": 3, "disagree": 0}, "mean_difference": -15.9, "mean_absolute_difference_as_percent_of_the_mean_size": 37.5, "mean_absolute_difference_in_changes_between_members_as_percent_of_their_mean_size": 23.8}, "LDA against r²SCAN+rVV10": {"on_each_member's_sign": {"agree": 3, "disagree": 0}, "on_each_pair's_order": {"agree": 3, "disagree": 0}, "mean_difference": -4.0, "mean_absolute_difference_as_percent_of_the_mean_size": 9.4, "mean_absolute_difference_in_changes_between_members_as_percent_of_their_mean_size": 6.6}, "HSE06 against r²SCAN+rVV10": {"on_each_member's_sign": {"agree": 3, "disagree": 0}, "on_each_pair's_order": {"agree": 3, "disagree": 0}, "mean_difference": -27.0, "mean_absolute_difference_as_percent_of_the_mean_size": 63.7, "mean_absolute_difference_in_changes_between_members_as_percent_of_their_mean_size": 32.8}}}, {"quantity": "the tetragonal (P4₂/nmc) phase's energy over the polar phase's, in meV per formula unit", "methods_and_checks": ["DFT, from structures that the learned potential PET-MAD proposed. Each semilocal functional has its own relaxations, and any other method is a single point on those of r²SCAN+rVV10. The nearest checks against measurements follow, for r²SCAN+rVV10. The tetragonal phase's energy over the monoclinic's at 0 K, against the heats of that change in hot HfO2 and ZrO2: 28% too high on 2 values (mark 30%); the change is 98% off. This missed our marks. Whether the dopants with which one lab found a high remanent polarisation (Y, La, Sr, Ba, Nd, Sm and Er) favour polar over monoclinic HfO2, at 6.25%, more than those with a low one (Al, Ga, In, Mg, Co and Ni): 42 of 42 pairs go the right way. This met our marks. The order within either group wasn't tested. Which way HfO2's phases move with more Y, Sr, Ba, Mg or Ce, against experiment: 5 of 6 go the right way. This met our marks. The wrong one is Mg's."], "members": [{"member": "Hf0.5Zr0.5O2", "note": "A cell that was begun as the Pbcn phase ended nearest to the tetragonal one, 4.6 meV per formula unit lower in r²SCAN+rVV10, and isn't counted.", "r²SCAN+rVV10": 28.3, "r²SCAN": 30.3, "PBEsol": 25.3, "LDA": 14.0, "HSE06": 28.8}, {"member": "HfO2", "note": "Its own record lists a doubt. The cell that is listed as tetragonal is so only on average. It has distorted with the cell's own period, and only 38% of the Hf and Zr that could have eight bonds keep them. An undistorted tetragonal phase would lie higher.", "r²SCAN+rVV10": 32.9, "r²SCAN": 31.4, "PBEsol": 25.3, "LDA": 23.0, "HSE06": 26.1}, {"member": "ZrO2", "r²SCAN+rVV10": 5.9, "r²SCAN": 9.3, "PBEsol": 4.5, "LDA": -10.7, "HSE06": 11.0}], "agreement": {"margin": 2.0, "all methods": {"on_each_member's_sign": {"agree": 2, "disagree": 1}, "on_each_pair's_order": {"agree": 2, "disagree": 1}}, "r²SCAN against r²SCAN+rVV10": {"on_each_member's_sign": {"agree": 3, "disagree": 0}, "on_each_pair's_order": {"agree": 2, "disagree": 0, "too_close_to_tell": 1}, "mean_difference": 1.3, "mean_absolute_difference_as_percent_of_the_mean_size": 10.3, "mean_absolute_difference_in_changes_between_members_as_percent_of_their_mean_size": 18.1}, "PBEsol against r²SCAN+rVV10": {"on_each_member's_sign": {"agree": 3, "disagree": 0}, "on_each_pair's_order": {"agree": 2, "disagree": 0, "too_close_to_tell": 1}, "mean_difference": -4.0, "mean_absolute_difference_as_percent_of_the_mean_size": 17.9, "mean_absolute_difference_in_changes_between_members_as_percent_of_their_mean_size": 23.0}, "LDA against r²SCAN+rVV10": {"on_each_member's_sign": {"agree": 2, "disagree": 1}, "on_each_pair's_order": {"agree": 3, "disagree": 0}, "mean_difference": -13.6, "mean_absolute_difference_as_percent_of_the_mean_size": 60.8, "mean_absolute_difference_in_changes_between_members_as_percent_of_their_mean_size": 24.8}, "HSE06 against r²SCAN+rVV10": {"on_each_member's_sign": {"agree": 3, "disagree": 0}, "on_each_pair's_order": {"agree": 2, "disagree": 1}, "mean_difference": -0.4, "mean_absolute_difference_as_percent_of_the_mean_size": 18.5, "mean_absolute_difference_in_changes_between_members_as_percent_of_their_mean_size": 44.1}}}, {"quantity": "the polar phase's gap, in eV", "methods_and_checks": ["DFT, from structures that the learned potential PET-MAD proposed. Each semilocal functional has its own relaxations, and any other method is a single point on those of r²SCAN+rVV10. The gap counts a defect's level. The nearest checks against measurements follow. The HSE06 gap, against a film of Hf0.5Zr0.5O2: 6% too high on 1 value (mark 10%). This met our marks."], "members": [{"member": "Hf0.5Zr0.5O2", "r²SCAN+rVV10": 1.91, "r²SCAN": 1.89, "PBEsol": 0.92, "LDA": 0.68, "HSE06": 3.72}, {"member": "HfO2", "r²SCAN+rVV10": 1.91, "r²SCAN": 1.9, "PBEsol": 0.92, "LDA": 0.68, "HSE06": 3.71}, {"member": "ZrO2", "r²SCAN+rVV10": 2.18, "r²SCAN": 2.19, "PBEsol": 1.17, "LDA": 0.91, "HSE06": 3.99}], "agreement": {"margin": 0.03, "all methods": {"on_each_member's_sign": {"agree": 3, "disagree": 0}, "on_each_pair's_order": {"agree": 2, "disagree": 0, "too_close_to_tell": 1}}, "r²SCAN against r²SCAN+rVV10": {"on_each_member's_sign": {"agree": 3, "disagree": 0}, "on_each_pair's_order": {"agree": 2, "disagree": 0, "too_close_to_tell": 1}, "mean_difference": -0.00667, "mean_absolute_difference_as_percent_of_the_mean_size": 0.7, "mean_absolute_difference_in_changes_between_members_as_percent_of_their_mean_size": 11.1}, "PBEsol against r²SCAN+rVV10": {"on_each_member's_sign": {"agree": 3, "disagree": 0}, "on_each_pair's_order": {"agree": 2, "disagree": 0, "too_close_to_tell": 1}, "mean_difference": -0.997, "mean_absolute_difference_as_percent_of_the_mean_size": 49.8, "mean_absolute_difference_in_changes_between_members_as_percent_of_their_mean_size": 7.4}, "LDA against r²SCAN+rVV10": {"on_each_member's_sign": {"agree": 3, "disagree": 0}, "on_each_pair's_order": {"agree": 2, "disagree": 0, "too_close_to_tell": 1}, "mean_difference": -1.24, "mean_absolute_difference_as_percent_of_the_mean_size": 62.2, "mean_absolute_difference_in_changes_between_members_as_percent_of_their_mean_size": 14.8}, "HSE06 against r²SCAN+rVV10": {"on_each_member's_sign": {"agree": 3, "disagree": 0}, "on_each_pair's_order": {"agree": 2, "disagree": 0, "too_close_to_tell": 1}, "mean_difference": 1.81, "mean_absolute_difference_as_percent_of_the_mean_size": 90.3, "mean_absolute_difference_in_changes_between_members_as_percent_of_their_mean_size": 3.7}}}, {"quantity": "the barrier to uniform reversal by the tetragonal structure, in meV per formula unit", "methods_and_checks": ["DFT, from structures that the learned potential PET-MAD proposed. Each semilocal functional has its own relaxations, and any other method is a single point on those of r²SCAN+rVV10. A barrier is its top over the starting state, so it leaves out the larger climb from any lower structure on the way. Barriers have no measured values. The nearest checks against measurements follow, for r²SCAN+rVV10. The steepest slope of a uniform reversal's energy against its polarisation, on the route where it's least, against the coercive fields along c of (111) HfO2 films with Ce, Y or Zr: 7.7 times as large on 5 values (mark 50%). This missed our marks. Films switch by nuclei and moving walls."], "members": [{"member": "Hf0.5Zr0.5O2", "r²SCAN+rVV10": 45.5, "r²SCAN": 45.2, "PBEsol": 42.6, "LDA": 40.1, "HSE06": 43.9}, {"member": "HfO2", "r²SCAN+rVV10": 61.1, "r²SCAN": 60.1, "PBEsol": 56.4, "LDA": 54.5, "HSE06": 56.5}, {"member": "ZrO2", "r²SCAN+rVV10": 34.3, "r²SCAN": 32.2, "PBEsol": 34.4, "LDA": 35.0, "HSE06": 31.5}], "agreement": {"margin": 2.0, "all methods": {"on_each_member's_sign": {"agree": 3, "disagree": 0}, "on_each_pair's_order": {"agree": 3, "disagree": 0}}, "r²SCAN against r²SCAN+rVV10": {"on_each_member's_sign": {"agree": 3, "disagree": 0}, "on_each_pair's_order": {"agree": 3, "disagree": 0}, "mean_difference": -1.13, "mean_absolute_difference_as_percent_of_the_mean_size": 2.4, "mean_absolute_difference_in_changes_between_members_as_percent_of_their_mean_size": 6.7}, "PBEsol against r²SCAN+rVV10": {"on_each_member's_sign": {"agree": 3, "disagree": 0}, "on_each_pair's_order": {"agree": 3, "disagree": 0}, "mean_difference": -2.5, "mean_absolute_difference_as_percent_of_the_mean_size": 5.5, "mean_absolute_difference_in_changes_between_members_as_percent_of_their_mean_size": 17.9}, "LDA against r²SCAN+rVV10": {"on_each_member's_sign": {"agree": 3, "disagree": 0}, "on_each_pair's_order": {"agree": 3, "disagree": 0}, "mean_difference": -3.77, "mean_absolute_difference_as_percent_of_the_mean_size": 9.0, "mean_absolute_difference_in_changes_between_members_as_percent_of_their_mean_size": 27.2}, "HSE06 against r²SCAN+rVV10": {"on_each_member's_sign": {"agree": 3, "disagree": 0}, "on_each_pair's_order": {"agree": 3, "disagree": 0}, "mean_difference": -3.0, "mean_absolute_difference_as_percent_of_the_mean_size": 6.4, "mean_absolute_difference_in_changes_between_members_as_percent_of_their_mean_size": 11.2}}}, {"quantity": "the barrier to uniform reversal across the cation planes, in meV per formula unit", "methods_and_checks": ["DFT, from structures that the learned potential PET-MAD proposed. Each semilocal functional has its own relaxations, and any other method is a single point on those of r²SCAN+rVV10. A barrier is its top over the starting state, so it leaves out the larger climb from any lower structure on the way. Barriers have no measured values. The nearest checks against measurements follow, for r²SCAN+rVV10. The steepest slope of a uniform reversal's energy against its polarisation, on the route where it's least, against the coercive fields along c of (111) HfO2 films with Ce, Y or Zr: 7.7 times as large on 5 values (mark 50%). This missed our marks. Films switch by nuclei and moving walls."], "members": [{"member": "Hf0.5Zr0.5O2", "r²SCAN+rVV10": 134.7, "r²SCAN": 146.4, "PBEsol": 135.3, "LDA": 131.4, "HSE06": 163.5}, {"member": "HfO2", "r²SCAN+rVV10": 151.2, "r²SCAN": 163.0, "PBEsol": 150.6, "LDA": 147.1, "HSE06": 178.5}, {"member": "ZrO2", "r²SCAN+rVV10": 116.1, "r²SCAN": 128.3, "PBEsol": 117.8, "LDA": 113.3, "HSE06": 148.6}], "agreement": {"margin": 2.0, "all methods": {"on_each_member's_sign": {"agree": 3, "disagree": 0}, "on_each_pair's_order": {"agree": 3, "disagree": 0}}, "r²SCAN against r²SCAN+rVV10": {"on_each_member's_sign": {"agree": 3, "disagree": 0}, "on_each_pair's_order": {"agree": 3, "disagree": 0}, "mean_difference": 11.9, "mean_absolute_difference_as_percent_of_the_mean_size": 8.9, "mean_absolute_difference_in_changes_between_members_as_percent_of_their_mean_size": 1.4}, "PBEsol against r²SCAN+rVV10": {"on_each_member's_sign": {"agree": 3, "disagree": 0}, "on_each_pair's_order": {"agree": 3, "disagree": 0}, "mean_difference": 0.567, "mean_absolute_difference_as_percent_of_the_mean_size": 0.7, "mean_absolute_difference_in_changes_between_members_as_percent_of_their_mean_size": 6.6}, "LDA against r²SCAN+rVV10": {"on_each_member's_sign": {"agree": 3, "disagree": 0}, "on_each_pair's_order": {"agree": 3, "disagree": 0}, "mean_difference": -3.4, "mean_absolute_difference_as_percent_of_the_mean_size": 2.5, "mean_absolute_difference_in_changes_between_members_as_percent_of_their_mean_size": 3.7}, "HSE06 against r²SCAN+rVV10": {"on_each_member's_sign": {"agree": 3, "disagree": 0}, "on_each_pair's_order": {"agree": 3, "disagree": 0}, "mean_difference": 29.5, "mean_absolute_difference_as_percent_of_the_mean_size": 22.0, "mean_absolute_difference_in_changes_between_members_as_percent_of_their_mean_size": 14.8}}}, {"quantity": "the barrier on the lowest free path found, in meV per formula unit", "methods_and_checks": ["DFT, from structures that the learned potential PET-MAD proposed. Each semilocal functional has its own relaxations, and any other method is a single point on those of r²SCAN+rVV10. A barrier is its top over the starting state, so it leaves out the larger climb from any lower structure on the way. On a free path the rows of atoms needn't reverse in step, so its barrier depends on the cell's size. The main method is r²SCAN+rVV10. The other methods have only the saddle that is highest in the main one. Barriers have no measured values. The nearest checks against measurements follow, for r²SCAN+rVV10. The steepest slope of a uniform reversal's energy against its polarisation, on the route where it's least, against the coercive fields along c of (111) HfO2 films with Ce, Y or Zr: 7.7 times as large on 5 values (mark 50%). This missed our marks. Films switch by nuclei and moving walls."], "members": [{"member": "Hf0.5Zr0.5O2", "r²SCAN+rVV10": 38.9, "r²SCAN": 38.4, "PBEsol": 35.5, "LDA": 33.0, "HSE06": 36.0}, {"member": "HfO2", "r²SCAN+rVV10": 45.5, "r²SCAN": 50.8, "PBEsol": 43.7, "LDA": 41.1}, {"member": "ZrO2", "r²SCAN+rVV10": 28.7, "r²SCAN": 26.9, "PBEsol": 28.7, "LDA": 29.1, "HSE06": 25.5}]}, {"quantity": "the polarisation that reverses by the tetragonal structure, in μC/cm²", "methods_and_checks": ["DFT, from structures that the learned potential PET-MAD proposed. Each semilocal functional has its own relaxations, and any other method is a single point on those of r²SCAN+rVV10. The nearest checks against measurements follow, for r²SCAN+rVV10. The polarisation by the tetragonal route, against spontaneous ones inferred from Y-doped HfO2 films: 12% off on 3 values (mark 20%). This met our marks. That polarisation, against √3 times the remanent one of (111) HfO2 films with Ce, Y or Zr: 2.1 times as large on 5 values (mark 20%); the changes are 46% off; 2 of 2 go the right way. This missed our marks. A remanent value counts only the part of a film that is polar and switches."], "members": [{"member": "Hf0.5Zr0.5O2", "r²SCAN+rVV10": 49.5, "r²SCAN": 47.2, "PBEsol": 50.0, "LDA": 52.6}, {"member": "HfO2", "r²SCAN+rVV10": 50.1, "r²SCAN": 47.8, "PBEsol": 50.4, "LDA": 53.2}, {"member": "ZrO2", "r²SCAN+rVV10": 47.2, "r²SCAN": 44.9, "PBEsol": 48.5, "LDA": 50.2}], "agreement": {"margin": 0.3, "all methods": {"on_each_member's_sign": {"agree": 3, "disagree": 0}, "on_each_pair's_order": {"agree": 3, "disagree": 0}}, "r²SCAN against r²SCAN+rVV10": {"on_each_member's_sign": {"agree": 3, "disagree": 0}, "on_each_pair's_order": {"agree": 3, "disagree": 0}, "mean_difference": -2.3, "mean_absolute_difference_as_percent_of_the_mean_size": 4.7, "mean_absolute_difference_in_changes_between_members_as_percent_of_their_mean_size": 0.0}, "PBEsol against r²SCAN+rVV10": {"on_each_member's_sign": {"agree": 3, "disagree": 0}, "on_each_pair's_order": {"agree": 3, "disagree": 0}, "mean_difference": 0.7, "mean_absolute_difference_as_percent_of_the_mean_size": 1.4, "mean_absolute_difference_in_changes_between_members_as_percent_of_their_mean_size": 34.5}, "LDA against r²SCAN+rVV10": {"on_each_member's_sign": {"agree": 3, "disagree": 0}, "on_each_pair's_order": {"agree": 3, "disagree": 0}, "mean_difference": 3.07, "mean_absolute_difference_as_percent_of_the_mean_size": 6.3, "mean_absolute_difference_in_changes_between_members_as_percent_of_their_mean_size": 3.4}}}, {"quantity": "the polarisation that reverses across the cation planes, in μC/cm²", "methods_and_checks": ["DFT, from structures that the learned potential PET-MAD proposed. Each semilocal functional has its own relaxations, and any other method is a single point on those of r²SCAN+rVV10. The nearest checks against measurements follow, for r²SCAN+rVV10. The polarisation by the tetragonal route, against spontaneous ones inferred from Y-doped HfO2 films: 12% off on 3 values (mark 20%). This met our marks. That polarisation, against √3 times the remanent one of (111) HfO2 films with Ce, Y or Zr: 2.1 times as large on 5 values (mark 20%); the changes are 46% off; 2 of 2 go the right way. This missed our marks. A remanent value counts only the part of a film that is polar and switches."], "members": [{"member": "Hf0.5Zr0.5O2", "r²SCAN+rVV10": 68.2, "r²SCAN": 70.2, "PBEsol": 68.0, "LDA": 67.3}, {"member": "HfO2", "r²SCAN+rVV10": 68.6, "r²SCAN": 70.4, "PBEsol": 68.4, "LDA": 67.6}, {"member": "ZrO2", "r²SCAN+rVV10": 67.8, "r²SCAN": 69.2, "PBEsol": 67.3, "LDA": 67.3}], "agreement": {"margin": 0.3, "all methods": {"on_each_member's_sign": {"agree": 3, "disagree": 0}, "on_each_pair's_order": {"agree": 0, "disagree": 0, "too_close_to_tell": 3}}, "r²SCAN against r²SCAN+rVV10": {"on_each_member's_sign": {"agree": 3, "disagree": 0}, "on_each_pair's_order": {"agree": 2, "disagree": 0, "too_close_to_tell": 1}, "mean_difference": 1.73, "mean_absolute_difference_as_percent_of_the_mean_size": 2.5, "mean_absolute_difference_in_changes_between_members_as_percent_of_their_mean_size": 75.0}, "PBEsol against r²SCAN+rVV10": {"on_each_member's_sign": {"agree": 3, "disagree": 0}, "on_each_pair's_order": {"agree": 3, "disagree": 0}, "mean_difference": -0.3, "mean_absolute_difference_as_percent_of_the_mean_size": 0.4, "mean_absolute_difference_in_changes_between_members_as_percent_of_their_mean_size": 37.5}, "LDA against r²SCAN+rVV10": {"on_each_member's_sign": {"agree": 3, "disagree": 0}, "on_each_pair's_order": {"agree": 0, "disagree": 0, "too_close_to_tell": 3}, "mean_difference": -0.8, "mean_absolute_difference_as_percent_of_the_mean_size": 1.2, "mean_absolute_difference_in_changes_between_members_as_percent_of_their_mean_size": 62.5}}}]}